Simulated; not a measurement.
{"film": "amorphous In–Ga oxide (In:Ga = 2:1)", "defect": "an oxygen vacancy", "method": "Plane-wave PAW DFT in VASP 6.6.1, with the potentials In_d, Ga_d_GW, Zn, O and H, at 450 eV, in a periodic amorphous cell of about 72 metal atoms, made self-consistent at the one k-point (¼, ¼, ¼). Each run begins with a rough one in PBEsol, which in a charged cell gives a BRMIX warning, as it starts from neutral atoms. Every run is a single point at a structure that r²SCAN relaxed in our DFT code, in a cell that a learned potential had quenched. A defect's structure is a minimum from a search about one site. It needn't be the lowest there, nor its charge the stable one. The cell has one defect for about 100 O, and a uniform background cancels any charge. Its O are matched to the perfect film's by the least movement, which also names any vacant site, and a distance from the defect is from the nearest of that site and its H. r²SCAN and LAK are meta-GGAs, and HSE06 is a screened hybrid. A shift is a core electron's binding energy, as XPS sees it, less its element's mean in the perfect cell. An initial-state shift has no hole, and is that of the depth of r²SCAN's 1s level, for the metals too. A shift with the hole comes from the cost in total energy of taking an electron from one atom's O 1s, In 3d, Ga 2p or Zn 2p shell and out of the cell, while the valence electrons relax, without spin, and the atoms and the other core electrons are held. That cost less the 1s level's depth is set against its mean over eight O, or two atoms of that metal, drawn at random from the perfect cell, and the difference is added to the initial-state shift. A defect's cell is aligned with the perfect one on the levels of the half of the atoms that lie furthest from the defect. The atoms described are any hydroxyl's O, the nearest metal to any H on metal and, where electrons are trapped, the nearby metal or pair of metals whose spheres gain most s electrons in r²SCAN. Beside an H, those must also match the metals that hold the electrons in our DFT code. If that leaves no O or no metal, the most changed one is added, which is that within 4 Å whose 1s level the defect moves most, up or down. In, Ga and Zn count as bonded to O within 2.65, 2.35 and 2.5 Å, and to H within 2.45, 2.2 and 2.25, and H to O within 1.3.", "film's_making": "The film is modelled by 8 cubic, periodic and stoichiometric cells of 180 atoms, with no surface and no hydrogen of their own. A learned potential cooled each from a melt, at 10 K/ps from 1,900 to 700 K, at no pressure. r²SCAN relaxed the cells to zero pressure, though a cube keeps a shear stress of about 1 GPa, and aged them: it put a vacancy (neutral, and +2) or a proton at each O, or a hydride beside each metal atom, relaxed, undid that and relaxed again, and kept any form that was over 0.04 eV lower with no O–O or metal–metal bond. A wider search can still find lower ones. A sputtered or ALD film isn't made so, and its structure may differ.", "known_errors": "An initial-state shift can have the wrong sign beside a defect: in our first 450 or so defects, r²SCAN's hole added 0.4 to 1.0 eV at a hydroxyl, and took 0.3 to 1.0 eV from a metal with trapped electrons, 0.2 ± 0.1 from a hydride's metal and 0.1 ± 0.2 from an O beside a vacancy. Beside a charged defect that was alone, with no free carriers, the shifts would be roughly 0.2 eV higher for each positive charge and lower for each negative one, which can be 100% of them, and that isn't added. The few drawn atoms leave the zero of the shifts with a hole unsure by about 0.04 eV, or 8% of a shift of 0.5 eV. In five defects' cells, a cutoff of 600 eV or four k-points moved r²SCAN's shifts by at most 0.01 eV, or 2% of their mean size. Between gases, such shifts were within about 5% of those of PySCF with all electrons, though each metal had only two or three gases. No larger cell was tried, and no second code has repeated a film.", "lab_check": "Against hydroxyls' measured O 1s shifts in eight crystalline hydroxides and oxyhydroxides, r²SCAN's were 14% (0.16 eV) off on average, mostly too small, which passes our bar of 25%. LAK's and HSE06's were 12% off. In amorphous InGaZnO₄, ZnGa₂O₄ and ZnAl₂O₄, seven separations of O 1s from a metal's line, less the same in that metal's own oxide, were 92% (0.23 eV) off in r²SCAN, which misses that bar, though the sources themselves scatter by 0.1 to 0.3 eV. The shifts of metal–metal bonds in GaSe and InSe had the right sign and were 33% too small, but are too few for a test. No shift at a vacancy or a hydride was checked.", "series": "XPS shifts: oxygen vacancies in amorphous In–Ga oxide (In:Ga = 2:1)", "cell": {"name": "cell 3, site 110, from a later search", "atoms_with_no_defect": "In48 Ga24 O108", "side_Å": 13.19, "film's_density_g/cm³": 6.44}, "charge": "+2", "metals_about_the_vacant_site_in_the_perfect_film": "In4", "atoms_within_4_Å_of_the_defect_or_described_below,_by_their_numbers_in_this_cell,_xyz_in_Å": "the vacant site: 0.00 0.00 0.00; O 128: -1.36 -0.19 -1.59; O 122: 1.33 1.09 -1.40; In 31: 0.68 -1.18 -1.75; In 12: 1.65 1.44 0.67; In 23: -0.89 -1.20 1.80; O 101: 0.70 0.29 2.26; In 4: -1.99 1.44 -0.25; O 129: 1.54 -1.97 0.02; O 108: -0.50 2.36 1.07; O 176: -2.28 0.27 1.51; O 124: -2.01 -2.58 0.48; O 74: 0.62 -2.51 2.49; In 30: -2.57 -2.02 -1.58; O 133: 2.79 -0.99 -2.12; O 177: -0.66 -2.88 -2.19; In 35: -0.65 1.89 3.10; O 142: -1.14 3.25 -1.35; In 27: 0.50 2.61 -2.63; O 112: 3.66 0.82 0.85; O 113: 1.79 3.52 0.37; Ga 69: 1.45 -3.53 1.11", "about_this_form": ["A wider search in r²SCAN has since found a lower form at this site and charge."], "atoms": [{"line": "O 1s of atom 122", "is": "the most changed O within 4 Å", "neighbours_(and_how_many_O_each_metal_has)": "In at 2.12 Å (5 O), In at 2.13 Å (5 O), Ga at 2.20 Å (5 O), In at 2.38 Å (6 O)", "from_the_defect_Å": 2.22, "in_the_perfect_film": "Ga at 1.92 Å (5 O), In at 2.04 Å (5 O), In at 2.13 Å (5 O)", "moved_from_there_Å": 0.58, "initial-state_shift_in_r²SCAN_eV": 0.27, "of_which_the_change_from_the_perfect_film_eV": 0.83, "shift_with_the_hole_eV": {"r²SCAN": 0.14, "LAK": 0.16, "HSE06": 0.14}}, {"line": "In 3d of atom 23", "is": "the most changed metal within 4 Å", "neighbours": "O at 2.05, 2.11, 2.14, 2.22 and 2.23 Å; nearest metal In at 3.22 Å", "from_the_defect_Å": 2.34, "in_the_perfect_film": "O at 2.06, 2.13, 2.15, 2.23, 2.32 and 2.36 Å; nearest metal In at 3.25 Å", "moved_from_there_Å": 0.2, "initial-state_shift_in_r²SCAN_eV": 0.46, "of_which_the_change_from_the_perfect_film_eV": 0.54, "shift_with_the_hole_eV": {"r²SCAN": 0.35, "LAK": 0.38, "HSE06": 0.39}}], "other_atoms_within_4_Å": {"columns": "the atom (and its neighbours), its distance from the defect in Å, its initial-state shift in r²SCAN, and the change in that from the perfect film, in eV", "rows": ["O 128 (In4) 2.10 0.42 0.78", "In 31 (6 O) 2.22 -0.01 0.11", "In 12 (5 O) 2.29 0.44 0.39", "O 101 (In4) 2.38 0.58 0.46", "In 4 (6 O, was 7 O) 2.47 0.24 0.27", "O 129 (In2Ga) 2.50 -0.19 0.52", "O 108 (In4, was In3Ga) 2.64 0.17 0.25", "O 176 (In3) 2.75 -0.03 0.66", "O 124 (In3Ga) 3.31 0.75 0.22", "O 74 (In3Ga) 3.59 0.46 0.17", "In 30 (6 O, was 5 O) 3.63 0.16 0.25", "O 133 (In3Ga) 3.64 -0.06 0.23", "O 177 (In2Ga) 3.67 -0.41 -0.02", "In 35 (5 O) 3.68 0.06 0.16", "O 142 (In3Ga) 3.70 0.12 0.11", "In 27 (5 O) 3.74 0.35 0.25", "O 112 (In3, was In4) 3.84 0.06 -0.06", "O 113 (In2Ga) 3.97 0.14 -0.13", "Ga 69 (5 O) 3.98 0.22 0.30"]}, "initial-state_shifts_in_r²SCAN_of_the_cell's_107_O": {"mean_change_from_the_perfect_film_of_the_13_within_4_Å_eV": 0.31, "greatest_eV": {"here": 1.19, "at_the_same_sites_in_the_perfect_film": 1.18}, "number_over_+0.8_eV": {"here": 4, "at_the_same_sites_in_the_perfect_film": 4}}, "rough_addition_to_the_shifts_beside_the_defect_if_it_were_alone,_with_no_background_or_free_carriers,_as_a_point_charge_in_the_film's_calculated_static_permittivity_eV": 0.34, "mean_seconds_for_one_hole_on_16_vCPUs,_with_the_last_two_starting_from_r²SCAN's_orbitals": {"the start in PBEsol": 398, "r²SCAN": 503, "LAK": 740, "HSE06": 3316}, "run_times": ["r²SCAN ground state, with core levels and field gradients, in VASP, 2 runs (179 to 180 atoms): 529 to 1,109 s each on 16 vCPUs (AMD EPYC, Intel Xeon).", "single points with a core hole in r²SCAN, then LAK, then HSE06, in VASP, 2 runs (179 atoms): 4,369 to 5,551 s each on 16 vCPUs (AMD EPYC, Intel Xeon).", "LAK ground state, with core levels and field gradients, in VASP (179 atoms): 943 s on 16 vCPUs (AMD EPYC).", "HSE06 ground state, with core levels and field gradients, in VASP (179 atoms): 3,432 s on 16 vCPUs (AMD EPYC)."]}